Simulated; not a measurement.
{"formula": "La4FeSn", "space_group": "P-1", "property": "electric field gradients and quadrupole couplings", "method": {"name": "r²SCAN", "program": "dft", "known_error": "In our tests on 74 crystals, none a known magnet or with a U, 83 quadrupole couplings lay typically 10% from the measured ones, but small ones can be far off, and in four salts with nearly degenerate d orbitals Fe's Mössbauer splittings were mostly 1.6 to 3 times too large."}, "notes": ["The gradients are for atoms at rest. Vzz is the tensor's principal value of largest size. A coupling is the size of eQVzz/h, for the isotope's tabulated quadrupole moment Q (Stone, IAEA, INDC(NDS)-0833, 2021). A site's number counts its element's sites in the structure's order.", "Spin–orbit coupling is left out, which can move the gradients at and beside Sn. In our tests it moved some heavy elements' by next to nothing, and Bi's in Bi₂Se₃ by over half.", "The gradients are those of the magnetic state, whose order, uneven filling of the orbitals or slight distortion can give a site a gradient or an asymmetry that the structure's symmetry forbids. Where it makes a site's atoms differ, the largest is given. An NQR line leaves out the hyperfine field of that order, which would split it.", "The remaining notes are on the crystal's structure and ground state.", "r²SCAN puts the magnetic metals Cr, Fe and Co too low in energy beside many of their compounds, so one that has been made can seem unstable, most of all where that element is among its competing phases.", "r²SCAN can give a metal moments that are too large, or that the real one lacks, and can choose the wrong order."], "caution": "Some of these results are doubtful; see the notes after them.", "values": {"sites": {"La1": {"Vzz_1e21_V_per_m2": 11.5, "asymmetry": 0.92, "Vzz_axis": "at 30° to its shortest bond (to Fe)", "isotope": "139La", "quadrupole_coupling_size_MHz": 57.2, "highest_NQR_line_MHz": 11.2}, "La2": {"Vzz_1e21_V_per_m2": 8.5, "asymmetry": 0.83, "Vzz_axis": "towards a neighbouring La", "isotope": "139La", "quadrupole_coupling_size_MHz": 42.4, "highest_NQR_line_MHz": 8.41}, "La3": {"Vzz_1e21_V_per_m2": 9.1, "asymmetry": 0.31, "Vzz_axis": "at 53° to its shortest bond (to Fe)", "isotope": "139La", "quadrupole_coupling_size_MHz": 45.3, "highest_NQR_line_MHz": 9.62}, "La4": {"Vzz_1e21_V_per_m2": -11.3, "asymmetry": 0.97, "Vzz_axis": "at 68° to its shortest bond (to Fe)", "isotope": "139La", "quadrupole_coupling_size_MHz": 56.5, "highest_NQR_line_MHz": 10.9}, "Fe": {"Vzz_1e21_V_per_m2": 1.13, "asymmetry": 0.88}, "Sn": {"Vzz_1e21_V_per_m2": 7.22, "asymmetry": 0.87}}}, "structure": {"cell": {"a": 6.346, "b": 8.037, "c": 8.64, "alpha": 113.22, "beta": 101.52, "gamma": 101.97}, "sites": [["La", "2i", 0.0333, 0.4146, 0.2323], ["La", "2i", 0.1568, 0.8887, 0.2384], ["La", "2i", 0.3603, 0.301, 0.6277], ["La", "2i", 0.4111, 0.1839, 0.0445], ["Fe", "2i", 0.3054, 0.5014, 0.9989], ["Sn", "2i", 0.2477, 0.8508, 0.6075]], "relaxed_in": "r²SCAN", "starting_structure": "a guess, made by putting other elements into a known structure and scaling its cell"}, "ground_state": {"method": "r²SCAN", "program": "dft", "energy_above_hull_meV_per_atom": 95, "magnetic_order": "antiferromagnetic", "kind_of_order_is_decided_in_this_method": false}, "notes_on_the_results": {"notes": ["At Fe and Sn, a coarser mesh of k-points may change the gradient by up to a quarter, or by 0.04 × 10²¹ V/m² where it is small.", "Where the asymmetry is near 1, Vzz's sign and axis say little.", "The remaining notes are on the crystal's structure and ground state.", "The crystal's relaxation began in space group C2/c with 12 atoms in the primitive cell, and didn't keep that symmetry.", "The magnetic order is undecided, since the lowest states are too close to rank with confidence."]}, "run_times": {"this_property": ["r²SCAN single point with electric field gradients, 2 runs (24 atoms, spin-polarised): 5.1 min (140 k-points) and 16 min (280 k-points) on 16 vCPUs (Intel Xeon)."]}}